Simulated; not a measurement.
{"formula": "Ba4BiP2", "space_group": "I-42d", "property": "plasma frequency and Fermi velocity", "method": {"name": "r²SCAN+rVV10", "program": "The DFT code and BoltzTraP2 26.3.1", "known_error": "In our tests on 28 metals, its plasma frequencies missed the measured ones by 13% in the median and were mostly too high, most of all in the magnets Fe and FeSn, at 1.7 and 2.6 times the measured."}, "notes": ["BoltzTraP2 interpolated the bands from 288 irreducible k-points. The sums over the Fermi surface are at 300 K, without spin–orbit coupling. The plasma frequency is Drude's, unscreened. All electrons are taken to have one mean free path λ, which isn't calculated. Correlations that make electrons heavier are left out.", "These are the figures of the magnetic order that is given, and can change much with that order."], "caution": "The crystal's structure or ground state is in some doubt; see the notes after the results.", "structure": {"cell": {"a": 10.041, "c": 9.992}, "sites": [["Ba", "16e", 0.0742, 0.1718, 0.3162], ["Bi", "4a", 0, 0, 0], ["P", "8d", 0.3754, 0.25, 0.125]], "relaxed_in": "r²SCAN+rVV10", "starting_structure": "a calculated one from the Alexandria database"}, "values": {"plasma_frequency_eV": 1.39, "rms_fermi_velocity_1e5_m_per_s": 1.64, "resistivity_times_mean_free_path_1e-16_ohm_m2": 50.5, "lowest_plasma_frequency_eV": 1.36, "highest_plasma_frequency_eV": 1.4, "resistivity_times_mean_free_path_along_best_axis_1e-16_ohm_m2": 49.8, "resistivity_times_mean_free_path_along_worst_axis_1e-16_ohm_m2": 51.8, "spin_polarisation_of_current_percent": -3}, "ground_state": {"method": "r²SCAN+rVV10", "program": "dft", "energy_above_hull_meV_per_atom": 89, "magnetic_order": "ferromagnetic", "kind_of_order_is_decided_in_this_method": false}, "notes_on_the_results": {"notes": ["The plasma frequency is 1.40 eV in the ab plane and 1.36 along c, with a root mean square of 1.39.", "The resistivity times λ is 49.8 × 10⁻¹⁶ Ω m² in the ab plane and 51.8 along c, with a harmonic mean of 50.5.", "The mean plasma frequency is 0.97 eV for the majority spin and 1.00 eV for the minority spin, which add in squares. In these sums the two spins have 0.29 and 0.70 states per eV and atom, with root-mean-square velocities of 2.09 and 1.40 × 10⁵ m/s. With one relaxation time, the current's spin polarisation is 3%, in favour of the minority spin.", "The remaining notes are on the crystal's structure and ground state.", "The magnetic order is undecided, since the lowest states are too close to rank with confidence. DFT often gives a metal weak moments that the real one lacks, so this one's may not be real.", "The moments vanish in a run with spin–orbit coupling, so the magnetic order that is given may exist only without it."]}, "run_times": {"this_property": ["r²SCAN+rVV10 single point with band energies, 7 runs (14 atoms, 192 k-points, spin-polarised): from 67 s (bands at 27 k-points) to 5.6 min (bands at 320 k-points) on 16 vCPUs, summing to 20 min.", "BoltzTraP2, band interpolation and Boltzmann transport, 4 runs (14 atoms): from 3 s (14 bands, 120 irreducible k-points) to 5 s (14 bands, 288 irreducible k-points) on 4 vCPUs (AMD EPYC), summing to 16 s.", "Together these used 5.2 vCPU-hours."]}}